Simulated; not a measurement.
{"formula": "SmScO3", "space_group": "Pnma", "property": "the elastic constants, and the bulk, shear and Young's moduli", "method": {"name": "small strains, starting from the crystal as relaxed in MS2", "program": "VASP 6.6.1", "run_in": "MS2", "as_run": ["VASP strained the relaxed crystal, in MS2."], "in_general": "The cell is strained slightly along each independent direction, its atoms are relaxed, and the elastic constants are read from the stresses, in the ground state's own method and magnetic order. The moduli are Hill's means for a dense polycrystal at 0 K. They say how a perfect crystal gives at first, and nothing of when it yields or breaks. Our DFT code, VASP or ABINIT gives the forces and stresses, and our own scripts fit the constants to them. Outside our DFT code they also relax the atoms, and they correct VASP's stress for its cutoff.", "caveats": ["Our PAW files hold the 4f electrons of Sm in the core, as those of a trivalent ion, so its 4f moments and levels are left out unless a method treats that shell by name."]}, "notes": ["VASP strained the relaxed crystal, in MS2."], "structure": {"cell": {"a": 5.749, "b": 7.966, "c": 5.498}, "sites": [["Sm", "4c", 0.0579, 0.25, 0.4824], ["Sc", "4a", 0, 0, 0], ["O", "4c", 0.4529, 0.25, 0.6188], ["O", "8d", 0.1971, 0.5626, 0.6953]], "relaxed_in": "MS2", "starting_structure": "a measured one from the Crystallography Open Database"}, "values": {"bulk_modulus_in_GPa": 177, "shear_modulus_in_GPa": 88, "Young's_modulus_in_GPa": 226}, "notes_on_the_results": {"notes": ["Elastic constants in GPa (atoms relaxed under strains of about 1%, x along a and y in the plane of a and b): C₁₁ = 315, C₁₂ = 120, C₁₃ = 132, C₂₂ = 253, C₂₃ = 116, C₃₃ = 298, C₄₄ = 87.0, C₅₅ = 84.4, C₆₆ = 105.", "A polycrystal, by Hill's mean: bulk modulus 177 GPa, shear modulus 87.8 GPa, Young's modulus 226 GPa, Poisson's ratio 0.29."]}, "run_times": {"this_calculation": ["The learned potential PET-OMat, finite-difference Hessian to precondition DFT's relaxation, 7 runs (20 atoms): 10 to 15 s each on 4 vCPUs (Intel Xeon), summing to 91 s.", "VASP, MS2 relaxation in a fixed cell for the elastic constants, 7 runs (20 atoms, 72 k-points): from 4.4 min to 9.9 min (both of those: 3 steps) on 16 vCPUs (AMD EPYC), summing to 52 min.", "Together these used 14 vCPU-hours."]}}